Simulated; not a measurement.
{"material": "amorphous Ge₃₅Se₆₅", "family": "infrared chalcogenide glasses", "design": {"base": "Se", "second": "Ge", "second_percent": 35, "third": null, "third_percent": 0, "fourth": null, "fourth_percent": 0}, "nominal_atomic_percent": {"Ge": 35.0, "Se": 65.0}, "method": "One cell of this glass, which learned potentials quenched from the melt and DFT then relaxed. One cell's values scatter about the glass's. The melts were cooled under a load, which was chosen to bring six trial glasses near their measured densities. So fast a quench leaves more disorder than a real glass has, and the composition may really crystallise or unmix. VASP then calculated the cells in r²SCAN+rVV10 at one k-point, without spin. A cell counts as relaxed if no force is over 0.15 eV/Å. A learned potential proposes how the ions follow a strain or a field, and directions in which it slides are pinned. That can leave one cell's modulus a fifth too high. The moduli are Voigt's averages, an upper bound. Neighbours are counted within 0.4 Å of the sum of their covalent radii but not across four-membered rings, and their means are over the atoms. The mean bond length averages each kind of bond's median. The formation energy is from the elements' crystals and molecules, whose runs had their own cutoff and k-meshes, with no correction. The electrons' responses are plain r²SCAN's. The spectrum is of independent electrons on a finer mesh, with the empty bands raised by HSE06's shift. Tauc's line is fitted where α is 100,000 to 400,000 per cm. The index is at 1550 nm, from that spectrum alone. The index leaves out the defects' absorption, below the Tauc gap or under 0.25 eV in r²SCAN. A nearly gapless cell's index can be a fifth from the others'.", "check_against_measurements": {"summary": "Against measurements on chalcogenide films and glasses, this method's mean error, and its root-mean-square error in a change, were: density 3% low and 4% (32 cases, and 1 with no value); Young's modulus 14% low and 20% (32 cases); index 7% high and 11% (18 cases); dielectric constant κ 4% high and 24% (8 cases, and 2 with no value); Tauc gap 22% low and 29% (27 cases). Over amorphous materials of all sorts, they were 1% high and 2% for 50 bond lengths, and 1% high and 13% for 53 coordination numbers. Between like materials the Tauc gap did no better than predicting no change. There were too few cases to judge dielectric constant κ. No formation energy or thermal conductivity was compared.", "properties": {"density": {"bar": "met", "least_change_taken_as_resolved": "10%"}, "Young's modulus": {"bar": "missed, with an error in a change of 20%, against a bar of 13% and 44% for predicting no change", "least_change_taken_as_resolved": "22%"}, "refractive index": {"bar": "missed, with an error in a change of 11%, against a bar of 3.5% and 22% for predicting no change", "least_change_taken_as_resolved": "13%"}, "mean bond length": {"bar": "missed, with an error in a change of 2.7% among films, against a bar of 2% and 22% for predicting no change", "least_change_taken_as_resolved": "4%"}, "mean coordination number": {"bar": "missed, with an error in a change of 13% (15% among films), against a bar of 10% and 69% for predicting no change", "least_change_taken_as_resolved": "17%"}}, "failed": {"Tauc gap, between like materials": "an error in a change of 29%, against a bar of 9% and 24% for predicting no change"}}, "atoms_in_the_cell": {"Ge": 35, "Se": 65}, "density_g_per_cm3": 4.292, "youngs_modulus_gpa": 16.995, "mean_coordination": 2.7, "mean_bond_length_angstrom": 2.387, "formation_energy_ev_per_atom": -0.202, "bulk_modulus_gpa": 12.56, "shear_modulus_gpa": 6.667, "failures": [], "structure_from_the_learned_potential": {"cubic_cell_side_angstrom": 14.333, "positions_angstrom": {"Ge": [[11.648, 5.556, 11.523], [11.25, 12.202, 8.781], [7.917, 4.627, 1.69], [8.614, 2.844, 5.692], [4.48, 11.945, 13.365], [0.711, 11.326, 0.729], [6.449, 1.19, 5.505], [4.666, 8.67, 0.3], [6.765, 7.087, 4.528], [9.098, 1.949, 12.756], [4.92, 3.965, 4.015], [7.53, 13.579, 12.581], [14.286, 5.913, 9.173], [5.826, 8.442, 7.763], [12.6, 11.198, 12.06], [10.874, 1.897, 1.292], [13.197, 10.22, 5.344], [1.945, 7.771, 1.318], [3.279, 13.348, 6.965], [2.198, 0.424, 0.327], [2.899, 2.475, 12.619], [13.309, 8.053, 3.084], [3.434, 6.991, 8.878], [8.4, 4.384, 12.359], [0.343, 11.769, 8.68], [5.999, 11.976, 6.335], [10.091, 11.097, 6.195], [2.907, 1.1, 3.966], [12.119, 2.484, 4.343], [8.444, 10.522, 4.315], [12.417, 4.697, 6.445], [2.495, 3.749, 9.976], [9.536, 3.867, 9.018], [12.814, 7.865, 13.823], [7.493, 10.788, 0.681]], "Se": [[0.671, 8.909, 13.861], [0.252, 10.021, 3.393], [3.613, 8.368, 6.95], [13.006, 1.679, 2.318], [3.312, 9.571, 2.078], [6.344, 9.409, 4.206], [6.933, 10.551, 7.99], [7.509, 4.474, 10.133], [5.564, 14.086, 7.523], [7.469, 12.67, 4.604], [4.652, 6.293, 3.848], [1.524, 7.396, 10.181], [9.374, 10.907, 2.158], [5.431, 7.648, 9.97], [0.66, 10.224, 6.896], [9.391, 12.973, 7.524], [9.685, 6.386, 12.522], [0.605, 6.353, 2.644], [11.601, 8.03, 1.495], [4.18, 9.747, 12.581], [8.483, 0.594, 10.887], [2.526, 12.644, 9.089], [7.627, 0.845, 0.028], [11.256, 3.373, 10.61], [13.091, 2.396, 6.493], [6.685, 4.945, 13.951], [8.562, 11.465, 13.0], [3.45, 4.775, 8.103], [2.208, 12.751, 13.28], [11.225, 9.938, 7.991], [10.204, 1.025, 4.695], [3.814, 11.541, 5.531], [1.611, 14.027, 2.5], [3.643, 6.532, 0.258], [1.909, 0.719, 6.112], [12.311, 7.019, 9.81], [3.264, 1.57, 10.443], [10.956, 12.587, 11.078], [8.596, 6.353, 3.227], [10.263, 5.389, 7.298], [0.744, 1.872, 13.497], [11.274, 1.208, 13.426], [12.987, 12.287, 14.111], [0.13, 10.548, 10.724], [11.822, 12.046, 4.83], [5.399, 13.242, 11.636], [5.574, 12.16, 1.158], [5.325, 3.213, 6.199], [10.2, 4.187, 1.082], [14.318, 6.073, 6.825], [13.337, 5.607, 13.203], [9.281, 0.59, 2.492], [4.231, 1.578, 0.033], [9.14, 1.85, 7.886], [11.996, 8.165, 5.064], [11.873, 4.829, 4.133], [11.372, 9.162, 12.441], [7.29, 6.806, 6.816], [13.171, 13.481, 8.183], [6.648, 2.897, 2.707], [0.127, 3.625, 9.782], [2.696, 3.371, 3.366], [2.984, 4.765, 12.058], [6.988, 8.47, 0.537], [5.06, 0.251, 3.706]]}}, "structure_relaxed_by_dft": {"cubic_cell_side_angstrom": 14.373, "positions_angstrom": {"Ge": [[11.645, 5.632, 11.641], [11.415, 12.401, 9.0], [7.852, 4.627, 1.704], [8.586, 2.781, 5.757], [4.389, 12.018, 13.213], [0.758, 11.317, 0.791], [6.506, 1.072, 5.536], [4.611, 8.714, 0.154], [6.591, 7.203, 4.387], [9.124, 1.904, 12.848], [4.93, 3.857, 4.058], [7.47, 13.599, 12.428], [14.286, 5.978, 9.261], [5.829, 8.416, 7.739], [12.721, 11.333, 12.183], [10.886, 1.932, 1.375], [13.189, 10.42, 5.455], [1.914, 7.826, 1.286], [3.428, 13.209, 6.96], [2.213, 0.411, 0.3], [2.886, 2.449, 12.566], [13.344, 8.227, 3.159], [3.406, 6.974, 8.844], [8.426, 4.353, 12.442], [0.394, 11.881, 8.778], [6.259, 11.843, 6.297], [9.972, 10.924, 6.616], [3.064, 0.91, 3.949], [12.135, 2.58, 4.428], [8.697, 10.101, 4.002], [12.416, 4.83, 6.525], [2.441, 3.736, 9.894], [9.608, 3.911, 9.072], [12.778, 8.002, 13.921], [7.447, 10.828, 0.342]], "Se": [[0.626, 8.978, 13.891], [0.252, 10.194, 3.477], [3.581, 8.44, 6.983], [13.036, 1.794, 2.396], [3.325, 9.61, 1.995], [6.234, 9.471, 3.955], [6.878, 10.504, 8.156], [7.553, 4.411, 10.191], [5.729, 13.977, 7.502], [7.87, 12.432, 4.713], [4.527, 6.162, 3.878], [1.557, 7.41, 10.233], [9.234, 11.135, 1.74], [5.454, 7.5, 9.914], [0.688, 10.403, 6.933], [9.47, 13.035, 7.887], [9.625, 6.426, 12.564], [0.563, 6.478, 2.666], [11.617, 8.245, 1.581], [4.116, 9.798, 12.455], [8.571, 0.654, 10.879], [2.684, 12.507, 9.099], [7.692, 0.632, 14.359], [11.277, 3.432, 10.747], [13.162, 2.537, 6.557], [6.646, 4.875, 13.978], [8.237, 11.365, 12.538], [3.321, 4.779, 7.984], [2.114, 12.802, 13.254], [11.599, 10.148, 8.465], [10.235, 1.047, 4.779], [4.053, 11.455, 5.495], [1.677, 13.982, 2.471], [3.561, 6.572, 0.164], [2.028, 0.518, 6.078], [12.346, 7.112, 9.954], [3.116, 1.521, 10.363], [11.192, 12.868, 11.316], [8.481, 6.386, 3.186], [10.287, 5.531, 7.443], [0.759, 1.913, 13.561], [11.326, 1.255, 13.546], [13.035, 12.283, 14.318], [0.258, 10.707, 10.876], [11.715, 12.136, 5.126], [5.274, 13.437, 11.545], [5.516, 12.176, 0.921], [5.243, 3.021, 6.243], [10.155, 4.206, 1.128], [14.296, 6.228, 6.914], [13.275, 5.698, 13.38], [9.392, 0.517, 2.564], [4.241, 1.567, 14.316], [9.421, 1.877, 7.906], [12.061, 8.281, 5.138], [11.804, 4.919, 4.219], [11.412, 9.308, 12.495], [7.255, 6.853, 6.642], [13.372, 13.703, 8.394], [6.665, 2.837, 2.718], [0.063, 3.674, 9.837], [2.761, 3.165, 3.329], [3.041, 4.733, 11.969], [6.929, 8.492, 0.339], [5.25, 0.078, 3.691]]}}, "run_times": ["melt and quench on a learned NEP in LAMMPS, and an anneal on PET-MAD-S 1.6, 6 runs (100 atoms): 713 to 1,383 s each on 4 vCPUs (AMD EPYC, Intel Xeon).", "r²SCAN+rVV10 relaxation in VASP, 6 runs (100 atoms): 389 to 2,825 s each on 16 vCPUs (AMD EPYC, Intel Xeon).", "r²SCAN response to a field in VASP, 4 runs (100 atoms): 1,396 to 2,297 s each on 16 vCPUs (AMD EPYC).", "r²SCAN+rVV10 force constants in VASP, 4 runs (100 atoms): 418 to 488 s each on 16 vCPUs (AMD EPYC, Intel Xeon).", "r²SCAN+rVV10 elastic constants in VASP, 6 runs (100 atoms): 781 to 1,011 s each on 16 vCPUs (AMD EPYC, Intel Xeon).", "HSE06 levels in VASP, 4 runs (100 atoms): 139 to 210 s each on 16 vCPUs (AMD EPYC, Intel Xeon).", "r²SCAN optical spectrum in VASP, 4 runs (100 atoms): 366 to 671 s each on 16 vCPUs (AMD EPYC, Intel Xeon)."]}